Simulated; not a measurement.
{"formula": "Hf4Pd15In", "space_group": "P4/mmm", "property": "optical response and colour of a metal", "method": {"name": "r²SCAN", "program": "dft", "known_error": "In our tests on 21 metals, its reflectance near 633 nm missed the measured one by 4 percentage points in the median, but by 19 to 28 in copper, TiN and AuAl₂, and in an earlier test by 38 in VN."}, "notes": ["The spectrum is that of independent particles, without local fields or spin–orbit coupling. The free electrons' damping isn't calculated, but taken as 0.1 eV. The transitions between bands are smeared by 0.1 eV, and their lifetimes, which would smooth peaks and dips, are left out.", "A reflectance is a flat surface's at normal incidence, and the colour is that of its mirror reflection in daylight. They and ε are means over polarisations. The film is free-standing and has that mean ε, and the sunlight is AM1.5G. The sphere is far smaller than the wavelength, and a value for a range is a mean over photon energy.", "The lowest plasmon is taken as the first energy at which ε₁ rises through zero with an ε₂ under 2, or under 5 if that zero is sharp. The strongest peak of energy loss can lie far higher. Over 8 eV ε₁ often grazes zero, so the plasmon can be many eV wide, and another zero could have counted. Its energy hasn't been tested against measurement."], "structure": {"cell": {"a": 3.982, "c": 19.944}, "sites": [["Hf", "2g", 0, 0, 0.1976], ["Hf", "2g", 0, 0, 0.3994], ["Pd", "1c", 0.5, 0.5, 0], ["Pd", "2e", 0, 0.5, 0.5], ["Pd", "2h", 0.5, 0.5, 0.2022], ["Pd", "2h", 0.5, 0.5, 0.401], ["Pd", "4i", 0, 0.5, 0.1031], ["Pd", "4i", 0, 0.5, 0.3015], ["In", "1a", 0, 0, 0]], "relaxed_in": "r²SCAN", "starting_structure": "a guess, made by putting other elements into another crystal's structure, and relaxing or resizing it with learned potentials"}, "values": {"unscreened_plasma_energy_of_free_electrons_eV": 2.56, "least_unscreened_plasma_energy_over_polarisations_eV": 2.22, "polarisation_of_plasmon_and_onset": "across c", "lowest_plasmon_eV": 9.61, "interband_onset_eV": null, "reflectance_percent": {"450 nm": 63, "550 nm": 61, "633 nm": 57, "650 nm": 57}, "permittivity_at_633_nm": {"ε1": 23, "ε2": 33}, "interband_ε2": {"0.5 eV": 25, "0.75 eV": 11, "1 eV": 11, "1.25 eV": 18, "1.5 eV": 20, "2 eV": 34, "3 eV": 22, "5 eV": 8.0}, "colour_CIELAB": {"L*": 82, "a*": -2, "b*": -3, "C*": 3}, "sunlight_absorbed_by_an_opaque_piece_percent": 45, "daylight_through_a_10_nm_film_percent": 10, "width_of_hyperbolic_range_eV": 0.0, "absorption_of_a_small_sphere_in_water_um2_per_um3": {"400 to 700 nm": 7.5, "700 to 1350 nm": 2.1}, "mean_interband_ε2_from_800_to_2500_nm": 16}, "ground_state": {"method": "r²SCAN", "program": "dft", "energy_above_hull_meV_per_atom": 0, "magnetic_order": "none"}, "notes_on_the_results": {"notes": ["The free electrons' plasma energy is 2.56 eV (2.7 across c and 2.2 along c). The plasmon is given for light polarised across c, where the crystal conducts best. That polarisation's ε₁ first rises through zero at 0.48 eV, but with an ε₂ of 25 that is too damped to count as a plasmon. The lowest zero that is sharp, or has little loss, is the plasmon at 9.61 eV.", "Up to 8 eV, the mean ε₂ of the transitions between bands has local peaks of 42 at 2.3 eV and 17 at 4.0 eV. For light polarised across c, the ε₂ of the transitions between bands is already over 1 at 0.3 eV, the lowest energy that is looked at, so no onset is given. A clear window, in which it stays under 1 just above the plasmon, is looked for only where the plasmon lies under 5 eV.", "The absorption of a small sphere of it in water has no strong, clear peak between 0.5 and 5 eV, but rises to 66 μm² per μm³ by 5 eV. The sphere's plasmon needs ε₁ near −3.5 and a small ε₂.", "From 0.3 eV, the lowest energy that is looked at, to 0.60 eV, ε₁ is negative for one polarisation and positive for another. But to count as hyperbolic it has to be larger in size than ε₂ in both, and no such range is 0.05 eV wide. Within that stretch it comes nearest at 0.36 eV, where ε is −23 + 33i across c and 9.5 + 57i along c."]}, "run_times": {"this_property": ["r²SCAN single point with independent-particle optics (20 atoms, 256 k-points, 128-point k-mesh for the optics, 384 bands, k·p interpolation between the k-points): 63 s on 16 vCPUs (AMD EPYC)."]}}